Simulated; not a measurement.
{"formula": "AlAs", "space_group": "F-43m", "property": "sound speeds, the Debye temperature, and rough estimates of the thermal conductivity", "method": {"name": "Christoffel's equation for sound, starting from the crystal as relaxed in MS2", "program": "VASP 6.6.1", "run_in": "MS2", "by_quantity": ["Debye temperature, longitudinal speed of sound, transverse speed of sound: MS2, from the elastic constants"], "in_general": "The elastic constants, from strained cells in the ground state's own method, give the speeds and the Debye temperature. Cahill's model gives the conductivity of a glass, and Slack's formula a rough one for the crystal, with no scattering calculated and the anharmonicity guessed from Poisson's ratio. In our test on 51 measured crystals, with r²SCAN's elastic constants, Slack's was typically off by a factor of 2.6, either way. The ground state's own program gives the stresses. Our own scripts fit the elastic constants to them, and apply the published formulas."}, "values": {"longitudinal_sound_speed_of_a_polycrystal_in_km/s": 6.08, "shear_sound_speed_of_a_polycrystal_in_km/s": 3.49, "Debye_mean_of_the_sound_speeds_in_km/s": 3.84, "highest_sound_speed_in_any_direction_in_km/s": 6.46, "lowest_sound_speed_in_any_direction_in_km/s": 2.88, "acoustic_impedance_of_a_polycrystal_in_MRayl": 22.6, "Debye_temperature_from_the_elastic_constants_in_K": 404, "least_lattice_thermal_conductivity_at_300_K_by_Cahill's_model_in_W/(m_K)": 0.81, "lattice_thermal_conductivity_at_300_K_by_Slack's_formula_in_W/(m_K)": 27.4}, "structure": {"cell": {"a": 5.664}, "sites": [["Al", "4a", 0, 0, 0], ["As", "4c", 0.25, 0.25, 0.25]], "relaxed_in": "MS2", "starting_structure": "a measured one from the Crystallography Open Database"}, "notes_on_the_results": {"notes": ["Sound, from the elastic constants by VASP's MS2: in a polycrystal 6.08 km/s lengthwise and 3.49 in shear, from a bulk modulus of 77.4 GPa, a shear modulus of 45.3 GPa and a density of 3.72 g/cm³. Its acoustic impedance is 22.6 MRayl.", "The three waves' speeds in km/s are 5.64, 3.96 and 3.96 along a. Over all directions they range from 2.88 to 6.46.", "Debye temperature: 404 K, from a mean speed of 3.84 km/s, which is over the single crystal's directions and weights the slowest waves most.", "Cahill's model gives 0.81 W/(m K) at 300 K for the conductivity that its lattice would have as a glass, which is roughly the least that it could have.", "Slack's formula gives 27 W/(m K) at 300 K, for 2 atoms in the primitive cell and a Grüneisen parameter of 1.53, which is only guessed from Poisson's ratio, 0.26. No scattering of phonons was calculated."]}, "run_times": {"this_calculation": ["The learned potential PET-OMat, finite-difference Hessian to precondition DFT's relaxation, 2 runs (2 atoms): 10 to 11 s each on 4 vCPUs (AMD EPYC).", "VASP, MS2 relaxation in a fixed cell for the elastic constants, 2 runs (2 atoms, 7×7×7 k-mesh, 2 steps): 34 to 36 s each on 4 vCPUs (AMD EPYC).", "Together these used 6.1 vCPU-minutes."]}}